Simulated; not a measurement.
{"formula": "BP", "space_group": "F-43m", "property": "the band gap in the modified Becke–Johnson potential, a semilocal stand-in for a hybrid", "method": {"name": "the mBJ potential, starting from the crystal as relaxed in r²SCAN", "program": "VASP 6.6.1", "run_in": "mBJ", "in_general": "Tran and Blaha's potential (2009) is made for gaps. It is self-consistent on the ground state's structure and magnetic order, without spin–orbit coupling. In our tests against measured gaps, it erred by 0.2 eV without bias for 29 common s–p semiconductors, where r²SCAN was 0.55 too low. mBJ averaged 0.7 too low for wide-gap insulators, 0.4 for empty d shells and 1.3 for copper(I). Open d shells can be far off. VASP gives the potential and its levels, and our own scripts find the band edges.", "caveats": ["The authors of mBJ fitted its two parameters to the measured band gaps of 23 solids, and this crystal may have been among them."]}, "values": {"band_gap_in_mBJ_in_eV": 1.91, "excess_of_the_least_direct_gap_over_the_band_gap_in_mBJ_in_eV": 2.24}, "structure": {"cell": {"a": 4.537}, "sites": [["B", "4a", 0, 0, 0], ["P", "4c", 0.25, 0.25, 0.25]], "relaxed_in": "r²SCAN", "starting_structure": "a measured one from the Crystallography Open Database"}, "notes_on_the_results": {"notes": ["Band gap in mBJ, by VASP, on the structure that r²SCAN gave: 1.91 eV, indirect, from Γ to a point near k = (0.85, 0, 0). The least direct gap is 4.16 eV, at Γ. Here k is in the reciprocal axes of the conventional cell.", "The potential's strength c, which follows from the cell's mean of |∇ρ|/ρ, is 1.17. Becke and Johnson's own potential has c = 1.", "Band gap in r²SCAN itself, by our DFT code in the ground state: 1.41 eV, indirect, from Γ to a point near k = (0.83, 0, 0)."]}, "run_times": {"this_calculation": ["VASP, mBJ ground state and band-edge search (2 atoms, 7×7×7 k-mesh): 22 s on 16 vCPUs (AMD EPYC)."]}}